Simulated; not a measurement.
{"material": "amorphous SiO₂/largely crystalline HfO₂ with an oxide layer of 75% Yb and 25% Ti", "family": "dipole layers between amorphous silica and largely crystalline hafnia", "design": {"dopant": "Ti", "codopant": "Yb", "share": 75}, "added_cations_1e14_per_cm2": {"Ti": 1.81, "Yb": 5.44}, "method": "Learned potentials made this structure. NEP89 quenched the two films, and PET-MAD relaxed them, and then, with every mass set to 25 u, melted the middle of the stack at 5000 K, held it at 3200 K for 4.5 ps, cooled it to 1400 K in 9 ps and then to 100 K, and relaxed it. r²SCAN in VASP at 420 eV (PAW, Γ point, dipole correction) then relaxed it for up to 12 steps, towards 0.12 eV/Å. Atoms tagged 0 stayed where the potentials put them, and those tagged 2 moved as one body. A threshold shift is the vacuum step of a blank, which is the same stack with a layer of HfO₂, less this stack's. The learned potential is poor for open 4f shells, so it melted Lu in place of Yb, and only the DFT relaxation tells the two apart. There Yb is trivalent, with its 4f electrons held in the core, so their levels are left out of the gap. Our DFT code has no PAW file of Eu, Gd or Yb with 4f in the core, so VASP calculated these cells. The undoped ones are our DFT code's.", "check_against_measurements": "This method missed its check: for six elements, differences between mean shifts were 0.32 V off, where 0.25 was allowed and predicting no change gives 0.44. That supports a large change's direction, and not its size. The other quantities are unchecked. Measured with Ti alone, in other stacks: about +0.25 V for 1 nm of its oxide (Maeng et al., Applied Physics Letters 96, 082905, 2010). No measured shift was compared for Yb.", "limits": "There is no silicon channel, gate metal or fixed charge, and the layer was put at the interface by hand. The potentials have no explicit long-range electrostatics. PET-MAD's energies favour large dipoles more than r²SCAN's do, so it probably exaggerates differences between layers. The slab's free faces can set its gap. The melt's height is fixed by an assumed volume for each oxide, which the added thickness mostly repeats.", "note": "This is one small glass. Its step scatters from glass to glass by 0.6 to 1.2 V, depending on the layer, so only the mean of many is a prediction. A state's shares are of its weight inside VASP's PAW spheres, and another division would give other shares.", "zero_of_the_shifts": "The blank only adds HfO₂ to HfO₂, which should shift nothing, yet its vacuum step lies 0.26 ± 0.05 V from that of the stack with no layer, for an unknown cause. So the zero of these shifts is unsure by about that much, and those from the blank were mostly more negative than the measured ones. This layer's mean shift is negative from the blank and positive from the stack with no layer, so the calculation doesn't show which way it moves a threshold.", "threshold_shift_of_all_cells_V": {"mean": -0.137, "standard_error": 0.068, "cells": 126, "mean_from_the_stack_with_no_layer": 0.123}, "r2SCAN": {"vacuum_step_hafnia_less_silica_eV": -1.145, "slab_gap_eV": 3.002, "highest_filled_state_shares": {"O": 0.85, "Si": 0.0, "Hf": 0.02, "Yb": 0.13, "Ti": 0.0}, "lowest_empty_state_shares": {"O": 0.1, "Si": 0.0, "Hf": 0.02, "Yb": 0.02, "Ti": 0.86}, "threshold_shift_V": -0.782, "largest_force_left_eV_per_angstrom": 0.217, "dopants": {"Ti": {"effective_coordination_number": 3.76, "oxygen_bond_angstrom": 1.835, "share_of_its_oxygens_on_Si": 0.5, "share_of_its_oxygens_on_Hf": 0.25}, "Yb": {"effective_coordination_number": 5.18, "oxygen_bond_angstrom": 2.191, "share_of_its_oxygens_on_Si": 0.42, "share_of_its_oxygens_on_Hf": 0.65}}, "Si_O_Si_bridges": 40, "oxygens_on_one_Si": 17, "O_O_bonds": 0}, "structure_from_the_learned_potentials": {"cell_angstrom": [10.5, 10.5, 29.0], "elements": "O O O O Si O O Si Si Si O O Si O O O O Si Si O O O O O Si Si O Si O O O O O Si Si Si O Si Si Si Si O O O O O O Si O O O O O O O O O O Si Si Si O O Si O O Si O O O Si O O O O O Hf O O Hf O O O O Hf O O O O O O O Hf O Hf O Hf O O Hf O O Hf Hf Hf Hf O Hf Hf O O Hf O O Hf O O O O O O Hf Hf O Hf O O O O O Hf Hf Hf O O Hf O Hf O O Hf O O O Yb O O O O Yb Ti O Yb O O O O Yb O Ti O Yb Yb O O", "tags": "101101000001100010010001011001010111111110001101100101011110111010010001211112222122122111112211122211121112211212122121211121121212222212211222111111111111111111111", "positions_angstrom": [[3.127, 8.024, 8.902], [8.428, 9.501, 7.38], [1.282, 2.346, 9.516], [8.519, 7.181, 13.916], [6.46, 1.243, 5.903], [9.894, 2.763, 14.881], [7.334, 5.438, 5.62], [0.918, 10.482, 6.418], [5.293, 10.36, 8.148], [8.407, 6.592, 6.079], [3.147, 2.494, 5.986], [8.838, 5.007, 12.603], [6.487, 8.055, 11.069], [2.041, 4.934, 5.957], [6.105, 4.55, 7.87], [6.341, 0.931, 7.496], [5.26, 0.192, 9.736], [0.314, 2.493, 8.23], [7.405, 8.448, 8.075], [2.008, 10.26, 9.802], [0.814, 1.424, 7.14], [8.409, 8.034, 5.248], [5.873, 8.886, 7.687], [4.687, 5.565, 9.684], [0.693, 5.272, 6.824], [5.855, 1.491, 10.527], [5.513, 1.47, 12.11], [3.574, 0.929, 6.032], [9.287, 2.164, 8.623], [5.254, 2.866, 9.842], [3.861, 0.274, 7.507], [1.772, 6.082, 14.224], [2.281, 0.068, 5.52], [1.72, 8.923, 8.969], [1.606, 5.936, 19.857], [9.965, 4.471, 11.575], [5.156, 5.944, 18.56], [0.986, 6.41, 9.684], [8.993, 1.796, 10.175], [7.714, 6.083, 13.009], [0.214, 10.279, 15.34], [7.872, 6.982, 7.571], [10.147, 10.115, 5.469], [5.003, 0.852, 5.233], [6.844, 9.148, 12.188], [0.646, 7.992, 9.784], [0.218, 3.897, 7.489], [5.309, 4.562, 14.556], [1.952, 1.315, 11.873], [9.927, 5.966, 6.053], [1.153, 6.205, 8.052], [4.875, 7.829, 10.798], [7.592, 0.254, 5.243], [1.444, 0.906, 15.465], [3.555, 4.084, 7.997], [7.467, 1.377, 10.379], [2.4, 6.223, 10.539], [5.932, 3.011, 14.55], [1.271, 1.008, 10.497], [6.264, 4.364, 6.238], [3.811, 6.914, 9.964], [10.118, 0.711, 10.678], [10.334, 5.491, 10.359], [4.898, 4.13, 8.911], [9.275, 3.102, 11.083], [6.743, 2.852, 5.789], [3.355, 4.049, 6.371], [10.022, 7.024, 16.704], [0.94, 9.397, 7.622], [4.732, 4.597, 5.683], [8.635, 9.6, 5.77], [7.334, 8.385, 9.7], [4.364, 9.685, 21.951], [5.714, 7.88, 20.058], [0.694, 7.411, 19.734], [3.146, 8.33, 20.08], [4.23, 7.77, 18.523], [7.133, 0.938, 23.711], [1.836, 9.683, 21.745], [0.593, 2.685, 23.333], [7.133, 7.941, 23.723], [7.264, 8.572, 15.681], [7.133, 4.434, 23.717], [4.69, 4.439, 23.76], [3.117, 9.966, 15.915], [4.69, 7.933, 23.762], [4.369, 2.687, 21.946], [8.292, 7.878, 20.174], [5.72, 0.833, 19.73], [6.983, 0.584, 14.689], [5.202, 3.109, 18.604], [4.064, 0.126, 14.21], [5.838, 2.686, 23.34], [9.612, 9.684, 21.954], [3.714, 4.566, 17.835], [0.421, 0.879, 19.884], [1.702, 9.801, 19.657], [4.691, 0.938, 23.762], [7.084, 6.194, 21.762], [5.837, 9.685, 23.343], [8.255, 0.963, 20.072], [1.223, 9.001, 15.562], [6.798, 10.218, 16.684], [0.588, 6.186, 23.336], [6.934, 2.524, 19.507], [9.524, 0.723, 18.396], [7.802, 6.811, 17.97], [3.25, 7.935, 22.231], [5.833, 6.186, 23.343], [7.692, 4.369, 19.934], [0.177, 9.477, 18.301], [8.497, 7.937, 22.244], [2.869, 4.636, 20.055], [7.083, 9.687, 21.758], [4.154, 1.273, 18.461], [4.367, 6.187, 21.943], [9.946, 4.439, 23.764], [0.831, 4.045, 12.322], [1.886, 7.938, 23.709], [3.024, 0.906, 20.128], [9.613, 6.189, 21.95], [6.87, 6.218, 19.633], [6.764, 9.558, 19.748], [2.796, 10.224, 17.918], [3.253, 4.436, 22.228], [2.169, 3.206, 14.369], [10.095, 10.353, 13.83], [1.84, 2.688, 21.745], [0.415, 4.867, 19.619], [1.887, 4.432, 23.702], [9.607, 7.824, 18.578], [3.255, 0.936, 22.228], [8.501, 4.438, 22.243], [9.946, 0.937, 23.762], [9.616, 2.689, 21.95], [0.592, 9.683, 23.335], [7.563, 1.657, 17.598], [8.504, 0.937, 22.24], [1.886, 0.933, 23.699], [3.559, 8.077, 16.49], [8.183, 6.575, 15.991], [1.837, 6.192, 21.749], [9.944, 7.934, 23.767], [7.089, 2.691, 21.756], [8.12, 9.344, 13.79], [2.569, 6.413, 18.441], [8.1, 4.685, 16.189], [7.038, 6.621, 11.662], [4.869, 0.702, 16.565], [1.239, 2.895, 19.643], [5.405, 1.254, 13.911], [6.61, 5.548, 14.125], [8.006, 2.723, 15.681], [2.051, 4.802, 16.682], [4.223, 4.754, 13.37], [8.103, 9.56, 18.219], [10.301, 2.483, 17.915], [1.058, 3.018, 16.285], [5.564, 9.298, 18.023], [2.353, 4.69, 13.384], [9.441, 0.135, 16.287], [0.708, 1.939, 13.395], [1.689, 6.855, 16.192], [2.724, 2.67, 17.95], [4.76, 4.816, 16.051]]}, "structure_after_r2SCAN": {"cell_angstrom": [10.5, 10.5, 29.0], "elements": "O O O O Si O O Si Si Si O O Si O O O O Si Si O O O O O Si Si O Si O O O O O Si Si Si O Si Si Si Si O O O O O O Si O O O O O O O O O O Si Si Si O O Si O O Si O O O Si O O O O O Hf O O Hf O O O O Hf O O O O O O O Hf O Hf O Hf O O Hf O O Hf Hf Hf Hf O Hf Hf O O Hf O O Hf O O O O O O Hf Hf O Hf O O O O O Hf Hf Hf O O Hf O Hf O O Hf O O O Yb O O O O Yb Ti O Yb O O O O Yb O Ti O Yb Yb O O", "tags": "101101000001100010010001011001010111111110001101100101011110111010010001211112222122122111112211122211121112211212122121211121121212222212211222111111111111111111111", "positions_angstrom": [[3.092, 8.063, 8.903], [8.428, 9.501, 7.38], [1.3, 2.405, 9.502], [8.426, 7.445, 13.867], [6.46, 1.243, 5.903], [9.817, 3.053, 14.726], [7.334, 5.438, 5.62], [0.918, 10.482, 6.418], [5.293, 10.36, 8.148], [8.407, 6.592, 6.079], [3.147, 2.494, 5.986], [8.777, 5.202, 12.613], [6.427, 8.163, 11.032], [2.041, 4.934, 5.957], [6.105, 4.55, 7.87], [6.341, 0.931, 7.496], [5.265, 0.206, 9.736], [0.314, 2.493, 8.23], [7.405, 8.448, 8.075], [1.944, 10.322, 9.83], [0.814, 1.424, 7.14], [8.409, 8.034, 5.248], [5.873, 8.886, 7.687], [4.648, 5.582, 9.664], [0.693, 5.272, 6.824], [5.847, 1.51, 10.53], [5.472, 1.576, 12.098], [3.574, 0.929, 6.032], [9.287, 2.164, 8.623], [5.248, 2.874, 9.835], [3.861, 0.274, 7.507], [1.57, 6.354, 14.109], [2.281, 0.068, 5.52], [1.703, 8.979, 8.991], [1.375, 6.333, 19.716], [9.842, 4.64, 11.535], [4.935, 6.358, 18.438], [0.949, 6.467, 9.666], [8.965, 1.907, 10.196], [7.656, 6.296, 12.994], [0.045, 10.626, 15.269], [7.872, 6.982, 7.571], [10.147, 10.115, 5.469], [5.003, 0.852, 5.233], [6.73, 9.298, 12.118], [0.624, 8.047, 9.784], [0.218, 3.897, 7.489], [5.183, 4.869, 14.49], [2.013, 1.461, 11.888], [9.927, 5.966, 6.053], [1.153, 6.205, 8.052], [4.829, 7.877, 10.759], [7.592, 0.254, 5.243], [1.302, 1.228, 15.371], [3.555, 4.084, 7.997], [7.463, 1.416, 10.409], [2.357, 6.258, 10.54], [5.802, 3.326, 14.466], [1.298, 1.114, 10.537], [6.264, 4.364, 6.238], [3.778, 6.934, 9.95], [10.136, 0.93, 10.814], [10.227, 5.627, 10.306], [4.898, 4.13, 8.911], [9.121, 3.293, 11.019], [6.743, 2.852, 5.789], [3.355, 4.049, 6.371], [9.846, 7.389, 16.626], [0.94, 9.397, 7.622], [4.732, 4.597, 5.683], [8.635, 9.6, 5.77], [7.332, 8.448, 9.692], [4.118, 10.116, 21.802], [5.473, 8.293, 19.929], [0.439, 7.784, 19.598], [2.899, 8.741, 19.956], [3.993, 8.174, 18.412], [6.886, 1.37, 23.562], [1.588, 10.114, 21.596], [0.346, 3.117, 23.185], [6.886, 8.372, 23.574], [7.124, 8.899, 15.603], [6.886, 4.865, 23.568], [4.443, 4.87, 23.611], [2.942, 10.291, 15.811], [4.443, 8.364, 23.613], [4.122, 3.119, 21.797], [8.049, 8.301, 20.034], [5.511, 1.233, 19.58], [6.834, 0.874, 14.605], [4.994, 3.498, 18.48], [3.911, 0.35, 14.127], [5.591, 3.117, 23.191], [9.365, 10.116, 21.805], [3.547, 4.95, 17.729], [0.204, 1.294, 19.766], [1.495, 10.237, 19.526], [4.444, 1.369, 23.613], [6.837, 6.625, 21.613], [5.59, 10.116, 23.194], [8.037, 1.395, 19.946], [1.032, 9.337, 15.507], [6.616, 10.556, 16.576], [0.341, 6.617, 23.187], [6.72, 2.93, 19.368], [9.315, 1.124, 18.292], [7.605, 7.179, 17.862], [3.003, 8.367, 22.082], [5.586, 6.618, 23.194], [7.428, 4.788, 19.802], [-0.036, 9.887, 18.212], [8.25, 8.368, 22.096], [2.66, 5.043, 19.922], [6.836, 10.118, 21.609], [3.96, 1.663, 18.32], [4.12, 6.619, 21.794], [9.698, 4.871, 23.616], [0.727, 4.203, 12.235], [1.64, 8.37, 23.56], [2.801, 1.339, 19.981], [9.366, 6.62, 21.801], [6.635, 6.637, 19.509], [6.534, 9.952, 19.618], [2.634, 10.577, 17.812], [3.006, 4.868, 22.079], [2.111, 3.481, 14.26], [9.948, 10.661, 13.751], [1.593, 3.119, 21.596], [0.207, 5.235, 19.492], [1.64, 4.864, 23.553], [9.392, 8.233, 18.453], [3.008, 1.367, 22.08], [8.254, 4.869, 22.094], [9.699, 1.368, 23.614], [9.369, 3.121, 21.802], [0.345, 10.114, 23.186], [7.371, 2.025, 17.479], [8.256, 1.368, 22.091], [1.639, 1.365, 23.55], [3.36, 8.415, 16.372], [8.023, 6.878, 15.931], [1.59, 6.623, 21.6], [9.697, 8.365, 23.618], [6.842, 3.123, 21.607], [7.981, 9.616, 13.721], [2.344, 6.828, 18.323], [8.035, 4.991, 16.105], [6.988, 6.747, 11.622], [4.681, 1.082, 16.43], [1.046, 3.284, 19.494], [5.23, 1.537, 13.899], [6.514, 5.836, 14.105], [7.945, 3.031, 15.567], [1.912, 5.175, 16.578], [4.111, 5.107, 13.299], [7.898, 9.966, 18.11], [10.124, 2.843, 17.738], [0.944, 3.382, 16.138], [5.361, 9.67, 17.887], [2.237, 4.979, 13.272], [9.266, 0.529, 16.189], [0.643, 2.176, 13.278], [1.499, 7.194, 16.054], [2.538, 3.048, 17.816], [4.624, 5.148, 15.975]]}, "run_times": ["melt and quench of 2 cells with the learned potential PET-MAD, 64 runs (165 atoms): 2,220 to 6,643 s each on 4 vCPUs (AMD EPYC, Intel Xeon).", "r²SCAN relaxation in VASP, 127 runs (165 atoms): 1,233 to 15,288 s each on 16 vCPUs (AMD EPYC, Intel Xeon).", "HSE06 single point in VASP, 4 runs (165 atoms): 1,239 to 1,842 s each on 16 vCPUs (AMD EPYC, Intel Xeon)."]}